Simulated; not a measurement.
{"formula": "Zn0.933Mg0.067O", "space_group": "P6_3mc", "property": "random alloy", "of": {"alloy": "Zn1-xMgxO", "x": 0.067}, "method": {"name": "r²SCAN on a special quasirandom cell of 120 atoms, at 0 K and without the entropy of mixing; the gap is HSE06's without spin–orbit coupling, self-consistent on one k-point, plus what a dense mesh adds in the end members, and with degenerate band edges averaged", "program": "The DFT code, and icet 4.0 for the arrangement", "known_error": "In our tests on 31 oxides and halides of Zn, Cd, Ga, In, Ge, Sn or Sb, HSE06's gap was nearly always narrower than the measured one, by 0.55 eV on average."}, "notes": ["The gap with spin–orbit coupling is HSE06's, less the 0.02 eV that the coupling takes from the end members' gaps in r²SCAN, in proportion.", "Among measured and predicted phases the hull is of ZnO (P6_3mc) and MgO (Fm-3m), and lies 8 meV per atom below the end members in this structure, from which the mixing energy is taken.", "In our tests two codes' mixing energies differed by up to 1.3 meV per atom, which here would be 0.04 eV in the interaction parameter.", "The cell holds only 4 Mg atoms, so it is a rough stand-in for a random alloy, above all for the bowing.", "The distances are means over each shared site's 4 nearest atoms.", "The formation energy is relative to hcp Zn, hcp Mg and O₂ molecules.", "Our list of phases has no other structure of this formula, so none was compared."], "values": {"band_gap_eV": 2.68, "band_gap_with_spin_orbit_eV": 2.66, "gap_type": "direct", "valence_top_at": "Γ", "conduction_bottom_at": "Γ", "bowing_at_this_x_eV": 0.42, "end_members_gaps_in_this_structure_eV": {"ZnO": 2.53, "MgO": 5.15}, "mixing_energy_meV_per_atom": -1.0, "interaction_parameter_eV_per_shared_site": -0.031, "formation_energy_eV_per_atom": -1.719, "density_g_per_cm3": 5.53, "volume_Å3_per_atom": 11.81, "volume_above_vegards_law_percent": 0.0, "mean_nearest_neighbour_distances_Å": {"Zn–O": 1.97, "Mg–O": 1.96}}, "structure": {"cell": {"a": 3.237, "c": 5.205}, "sites": [[{"Zn": 0.933, "Mg": 0.067}, "2b", "1/3", "2/3", 0], ["O", "2b", "1/3", "2/3", 0.3802]], "relaxed_in": "r²SCAN", "starting_structure": "one between the relaxed ZnO and MgO, both begun in the structure of ZnO, which is a measured one from the Crystallography Open Database"}, "ground_state": {"method": "r²SCAN", "program": "dft", "energy_above_hull_meV_per_atom": 7}, "notes_on_the_results": {"notes": ["The structure is the supercell's average, in ZnO's symmetry, and the atoms lie up to 0.02 Å from its sites. A learned potential took the relaxation's first steps, and DFT finished it."]}, "run_times": {"this_property": ["r²SCAN single point, 7 runs (4 atoms): from 4 s (968 k-points) to 8 s (240 k-points) on 4 vCPUs, summing to 40 s.", "r²SCAN relaxation, 4 runs (4 atoms): from 4 s (245 k-points, 5 steps) to 5 s (144 k-points, 2 steps) on 4 vCPUs, summing to 19 s.", "r²SCAN relaxation (120 atoms, 2×2×2 k-mesh, 4 steps): 61 s on 16 vCPUs (AMD EPYC).", "r²SCAN single point with band energies, 6 runs (4 atoms): from 3 s (30 k-points, bands at 2 k-points) to 6 s (245 k-points, bands at 125 k-points) on 4 vCPUs, summing to 25 s.", "r²SCAN single point with band energies (120 atoms, 1 k-point, bands at 1 k-point): 13 s on 16 vCPUs (AMD EPYC).", "The learned potential PET-MAD, first guess at the structure, which DFT may not use (4 atoms): 16 s on 4 vCPUs (Intel Xeon).", "The learned potential PET-MAD, relaxations of the shaken end members, with the choice of their supercell (120 atoms): 40 s on 4 vCPUs (Intel Xeon).", "HSE06 single point with band energies, 4 runs (4 atoms, bands at 2 k-points): from 4 s (30 k-points) to 9 s (144 k-points) on 16 vCPUs (AMD EPYC), summing to 28 s.", "icet and the learned potential PET-MAD, search for a special quasirandom structure, and its relaxation to start DFT from (120 atoms): 51 s on 4 vCPUs (Intel Xeon).", "r²SCAN+SOC single point with band energies, 2 runs (4 atoms, 30 k-points, bands at 2 k-points): 7 s each on 4 vCPUs (AMD EPYC).", "HSE06 single point with unfolded bands (120 atoms, 1 k-point, bands at 1 k-point): 10 min on 16 vCPUs (AMD EPYC).", "Together these used 3.4 vCPU-hours.", "Its runs, timed or not, include those on its pure end members."]}}